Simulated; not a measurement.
{"material": "amorphous Zr₃₈Nb₃₅Ti₂₇", "family": "amorphous metals", "design": {"base": "Zr", "second": "Nb", "second_percent": 35, "third": "Ti", "third_percent": 27, "fourth": null, "fourth_percent": 0}, "nominal_atomic_percent": {"Nb": 35.0, "Ti": 27.0, "Zr": 38.0}, "method": "One cell of this glass, which learned potentials quenched from the melt and DFT then relaxed. One cell's values scatter about the glass's. So fast a quench leaves more disorder than a real glass has, and the composition may really crystallise or unmix. VASP then calculated the cells in r²SCAN at one k-point, without spin. A cell counts as relaxed if no force is over 0.15 eV/Å. For the moduli, our DFT code relaxed the atoms of this cell further, to a tolerance of 0.01 eV/Å, in r²SCAN at one k-point, at VASP's volume and with spin treated as in VASP. Atoms moved by up to 0.72 Å, so the moduli are of a slightly different structure from the other values'. Our DFT code then relaxed the atoms again under each of six strains, at ±1%. A cell gives no moduli if an atom then moves by over 0.15 Å. One k-point is coarse for a metal, so a finer mesh could move the moduli either way. The moduli are Voigt's averages, an upper bound. Neighbours are counted within the mean of their solid-angle shells, and their means are over the atoms. The mean bond length averages each kind of bond's median. The formation energy is from the elements' crystals and molecules, whose runs had their own cutoff and k-meshes, with no correction.", "check_against_measurements": {"summary": "Against measurements on amorphous metals, this method's mean error, and its root-mean-square error in a change, were: density 3% high and 9% (31 cases); Young's modulus 9% low and 17% (58 cases, and 2 with no value). Over amorphous materials of all sorts, they were 1% high and 2% for 50 bond lengths, and 1% high and 13% for 53 coordination numbers. No formation energy or thermal conductivity was compared. Magnetisations were compared almost only for alloys rich in Fe, Co and Ni. The spins start parallel, so a dilute alloy can keep a moment here and really be no ferromagnet, as Co₄₅Y₅₅ did, with 0.12 T. Moduli for which DFT relaxed the atoms under strain, as here, weren't compared with measurements. In those that were, a learned potential proposed how the atoms shift, which relaxes them less fully, and so gives stiffer values. So this record's method is probably further below measured moduli, on average, than that comparison shows.", "properties": {"density": {"bar": "missed, with an error in a change of 9%, against a bar of 5.5% and 80% for predicting no change", "least_change_taken_as_resolved": "10%"}, "Young's modulus": {"bar": "unchecked", "least_change_taken_as_resolved": "22%"}}}, "atoms_in_the_cell": {"Nb": 34, "Ti": 26, "Zr": 37}, "density_g_per_cm3": 6.69, "youngs_modulus_gpa": 61.769, "mean_coordination": 12.536, "mean_bond_length_angstrom": 3.062, "formation_energy_ev_per_atom": 0.159, "bulk_modulus_gpa": 112.427, "shear_modulus_gpa": 21.928, "failures": [], "structure_from_the_learned_potential": {"cubic_cell_side_angstrom": 12.472, "positions_angstrom": {"Nb": [[10.572, 5.952, 3.809], [1.982, 5.679, 11.396], [7.544, 10.867, 7.685], [0.674, 12.108, 11.914], [6.721, 9.104, 3.334], [0.006, 2.251, 10.504], [5.45, 0.056, 12.005], [6.401, 10.413, 10.909], [8.377, 8.229, 7.485], [0.957, 3.386, 0.083], [4.771, 6.608, 2.843], [7.84, 7.255, 4.831], [11.127, 4.718, 11.302], [2.982, 11.067, 6.278], [2.74, 9.581, 8.396], [2.516, 8.078, 5.929], [6.711, 2.326, 11.866], [2.686, 7.405, 1.309], [1.381, 11.113, 4.194], [5.048, 3.694, 7.252], [7.596, 4.827, 11.973], [9.661, 7.131, 12.325], [3.641, 0.266, 3.955], [4.183, 3.396, 11.943], [12.336, 4.977, 8.732], [9.642, 3.204, 4.055], [1.49, 1.277, 2.112], [7.007, 7.551, 11.419], [2.792, 4.534, 1.588], [6.444, 1.033, 7.134], [10.489, 8.267, 5.556], [0.294, 2.08, 7.922], [9.271, 11.463, 2.608], [0.272, 11.803, 7.174]], "Ti": [[10.335, 10.36, 7.566], [5.759, 11.513, 5.366], [5.884, 1.869, 4.4], [0.342, 9.322, 6.645], [0.04, 6.527, 6.179], [4.969, 1.81, 9.585], [10.251, 3.097, 8.805], [12.036, 7.307, 10.913], [8.192, 0.512, 4.689], [2.826, 1.193, 11.648], [6.73, 5.914, 7.388], [4.864, 6.086, 0.172], [4.441, 1.689, 1.719], [1.19, 7.444, 8.778], [5.743, 4.082, 1.824], [11.001, 0.972, 3.746], [3.223, 10.95, 10.994], [8.39, 10.156, 5.194], [12.157, 11.442, 2.131], [1.836, 0.068, 9.247], [9.369, 2.481, 11.299], [7.394, 3.335, 9.241], [0.181, 10.01, 9.668], [11.113, 10.956, 4.859], [11.023, 7.656, 8.375], [8.064, 9.478, 0.668]], "Zr": [[11.538, 3.594, 5.998], [0.393, 8.632, 3.457], [6.22, 11.749, 2.394], [9.088, 9.462, 10.161], [10.941, 12.434, 9.807], [9.888, 8.578, 2.667], [3.599, 6.347, 8.094], [5.099, 9.082, 0.778], [9.797, 4.398, 1.426], [8.893, 5.948, 9.607], [2.001, 4.319, 6.469], [1.033, 1.337, 5.103], [5.519, 8.87, 6.238], [7.857, 0.493, 9.565], [3.5, 3.333, 4.059], [1.866, 6.086, 3.875], [9.632, 5.634, 6.651], [7.244, 4.583, 4.137], [8.655, 12.18, 12.303], [12.372, 6.328, 1.245], [2.557, 3.474, 9.41], [3.496, 8.0, 10.805], [7.976, 1.862, 2.016], [3.481, 1.431, 6.885], [5.9, 8.395, 9.023], [4.754, 5.937, 5.382], [7.487, 6.695, 1.799], [3.757, 9.403, 3.643], [5.405, 5.145, 9.99], [8.083, 3.128, 6.539], [1.203, 9.22, 0.039], [11.131, 1.436, 0.853], [0.098, 3.663, 3.082], [10.036, 0.739, 6.835], [2.962, 11.395, 1.389], [10.947, 9.971, 12.415], [4.882, 11.487, 8.583]]}}, "structure_relaxed_by_dft": {"cubic_cell_side_angstrom": 12.452, "positions_angstrom": {"Nb": [[10.559, 6.0, 3.815], [1.953, 5.531, 11.325], [7.58, 10.807, 7.776], [0.655, 12.139, 11.831], [6.727, 9.14, 3.396], [12.427, 2.33, 10.467], [5.385, 0.057, 11.985], [6.482, 10.497, 10.863], [8.386, 8.193, 7.628], [0.874, 3.313, 0.158], [4.674, 6.475, 2.718], [7.818, 7.305, 4.862], [11.103, 4.764, 11.374], [2.997, 11.084, 6.223], [2.643, 9.615, 8.363], [2.371, 8.103, 5.818], [6.786, 2.239, 11.81], [2.63, 7.367, 1.28], [1.446, 11.047, 4.185], [5.038, 3.73, 7.08], [7.529, 4.793, 11.99], [9.707, 7.12, 0.028], [3.735, 0.234, 3.932], [4.33, 3.379, 11.785], [12.299, 4.95, 8.776], [9.525, 2.938, 4.075], [1.475, 1.281, 2.109], [7.002, 7.529, 11.492], [2.788, 4.44, 1.527], [6.336, 0.872, 6.971], [10.516, 8.228, 5.6], [0.277, 2.174, 7.916], [9.34, 11.612, 2.683], [0.264, 11.848, 7.141]], "Ti": [[10.363, 10.337, 7.611], [5.729, 11.321, 5.243], [5.988, 2.006, 4.278], [0.352, 9.347, 6.633], [12.417, 6.463, 6.142], [4.92, 1.677, 9.545], [10.126, 3.083, 8.8], [12.122, 7.259, 10.955], [8.071, 0.384, 4.669], [2.783, 1.275, 11.577], [6.707, 5.915, 7.366], [4.815, 6.044, 0.096], [4.36, 1.699, 1.698], [1.126, 7.429, 8.717], [5.791, 3.987, 1.802], [11.227, 0.977, 3.862], [3.27, 10.957, 10.94], [8.448, 10.113, 5.319], [12.185, 11.453, 2.149], [1.777, 0.084, 9.213], [9.385, 2.539, 11.291], [7.218, 3.353, 9.183], [0.215, 10.044, 9.733], [11.123, 10.93, 4.908], [10.948, 7.545, 8.503], [8.047, 9.504, 0.712]], "Zr": [[11.46, 3.535, 5.997], [0.348, 8.675, 3.388], [6.267, 11.702, 2.255], [9.098, 9.435, 10.254], [10.897, 12.412, 9.825], [9.821, 8.669, 2.759], [3.589, 6.419, 7.964], [5.055, 9.02, 0.701], [9.71, 4.425, 1.493], [8.822, 5.896, 9.692], [2.036, 4.383, 6.379], [1.226, 1.398, 5.098], [5.493, 8.849, 6.353], [7.888, 0.602, 9.459], [3.53, 3.42, 4.019], [1.779, 6.083, 3.821], [9.542, 5.575, 6.668], [7.317, 4.681, 4.203], [8.821, 12.122, 12.307], [12.331, 6.343, 1.285], [2.604, 3.473, 9.27], [3.37, 7.911, 10.689], [7.948, 1.858, 1.975], [3.471, 1.483, 6.874], [5.881, 8.416, 9.156], [4.73, 6.061, 5.28], [7.435, 6.722, 1.839], [3.847, 9.31, 3.648], [5.376, 5.258, 9.891], [8.015, 2.997, 6.564], [1.302, 9.266, 12.428], [11.083, 1.445, 0.954], [0.042, 3.674, 3.085], [10.003, 0.707, 6.767], [3.028, 11.37, 1.38], [11.02, 9.898, 0.013], [4.861, 11.38, 8.517]]}}, "run_times": ["tight r²SCAN relaxation in our DFT code, 6 runs (97 to 103 atoms): 73 to 176 s each on 16 vCPUs (AMD EPYC, Intel Xeon).", "r²SCAN relaxations in our DFT code at a strain of each sign, 15 runs (97 to 103 atoms): 61 to 321 s each on 16 vCPUs (AMD EPYC, Intel Xeon)."]}